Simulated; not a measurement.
{"material": "amorphous Sb₂₉Ge₂₂Te₄₉", "family": "selector and phase-change alloys", "design": {"base": "Te", "second": "Sb", "second_percent": 29, "third": "Ge", "third_percent": 22, "fourth": null, "fourth_percent": 0}, "nominal_atomic_percent": {"Ge": 22.0, "Sb": 29.0, "Te": 49.0}, "method": "One cell of this glass, which learned potentials quenched from the melt and DFT then relaxed. One cell's values scatter about the glass's. The melts were cooled under a load, which was chosen to bring six trial glasses near their measured densities. So fast a quench leaves more disorder than a real glass has, and the composition may really crystallise or unmix. The cells were relaxed in r²SCAN+rVV10 at one k-point, without spin, first by VASP and then more tightly by our DFT code, which moved this cell's atoms by up to 0.26 Å. The density, the neighbours, the spectrum and HSE06's levels are our DFT code's, of the cells as it left them. The moduli, the formation energy and any dielectric constant are VASP's, of the cells as VASP had left them. A cell counts as relaxed if no force is over 0.15 eV/Å. A learned potential proposes how the ions follow a strain or a field, and directions in which it slides are pinned. That can leave one cell's modulus a fifth too high. The moduli are Voigt's averages, an upper bound. Neighbours are counted within 0.4 Å of the sum of their covalent radii but not across four-membered rings, and their means are over the atoms. The mean bond length averages each kind of bond's median. The formation energy is from the elements' crystals and molecules, whose runs had their own cutoff and k-meshes, with no correction. The electrons' responses are plain r²SCAN's. The spectrum is our DFT code's, of independent electrons on a 2×2×2 mesh, with the empty bands raised by HSE06's shift. Tauc's line is fitted where α is 100,000 to 400,000 per cm. The index is at 1550 nm, from that spectrum alone. The index leaves out the defects' absorption, below the Tauc gap or under 0.25 eV in r²SCAN. A nearly gapless cell's index can be a fifth from the others'. In plain r²SCAN this cell's gap is 0.32 eV at Γ, but 0.02 eV on the spectrum's mesh, so a gap at Γ overstates its band gap.", "check_against_measurements": {"summary": "Against measurements on chalcogenide films and glasses, this method's mean error, and its root-mean-square error in a change, were: density 3% low and 4% (32 cases, and 1 with no value); Young's modulus 14% low and 20% (32 cases); index 7% high and 11% (18 cases); dielectric constant κ 4% high and 24% (8 cases, and 2 with no value); Tauc gap 22% low and 29% (27 cases). Over amorphous materials of all sorts, they were 1% high and 2% for 50 bond lengths, and 1% high and 13% for 53 coordination numbers. Between like materials the Tauc gap did no better than predicting no change. There were too few cases to judge dielectric constant κ. No formation energy or thermal conductivity was compared. The check didn't have our DFT code's relaxation, spectra and levels, so the errors with those are untested.", "properties": {"density": {"bar": "met", "least_change_taken_as_resolved": "10%"}, "Young's modulus": {"bar": "missed, with an error in a change of 20%, against a bar of 13% and 44% for predicting no change", "least_change_taken_as_resolved": "22%"}, "refractive index": {"bar": "missed, with an error in a change of 11%, against a bar of 3.5% and 22% for predicting no change", "least_change_taken_as_resolved": "13%"}, "mean bond length": {"bar": "missed, with an error in a change of 2.7% among films, against a bar of 2% and 22% for predicting no change", "least_change_taken_as_resolved": "4%"}, "mean coordination number": {"bar": "missed, with an error in a change of 13% (15% among films), against a bar of 10% and 69% for predicting no change", "least_change_taken_as_resolved": "17%"}}, "failed": {"Tauc gap, between like materials": "an error in a change of 29%, against a bar of 9% and 24% for predicting no change"}}, "atoms_in_the_cell": {"Ge": 22, "Sb": 28, "Te": 48}, "density_g_per_cm3": 5.78, "youngs_modulus_gpa": null, "mean_coordination": 2.816, "mean_bond_length_angstrom": 2.783, "formation_energy_ev_per_atom": 0.045, "refractive_index": 4.963, "tauc_gap_ev": 0.445, "bulk_modulus_gpa": null, "shear_modulus_gpa": null, "hse06_gap_between_levels_at_gamma_ev": 0.454, "failures": ["It gave no response to a field. As VASP had left it, its gap in r²SCAN is under 0.25 eV, which is too narrow for a finite field."], "structure_from_the_learned_potential": {"cubic_cell_side_angstrom": 14.702, "positions_angstrom": {"Ge": [[14.513, 1.221, 9.283], [12.919, 7.633, 6.484], [12.892, 9.56, 8.072], [6.729, 2.733, 7.741], [11.255, 2.274, 14.535], [3.015, 2.354, 8.016], [11.203, 3.403, 10.865], [8.782, 5.199, 13.391], [0.008, 10.193, 4.32], [3.264, 11.424, 1.74], [1.849, 6.487, 8.76], [14.283, 4.039, 6.731], [2.062, 0.573, 0.571], [12.706, 10.226, 13.249], [13.585, 1.51, 3.749], [0.789, 0.658, 5.341], [14.578, 9.967, 11.642], [9.088, 3.898, 2.463], [10.521, 12.827, 12.939], [4.994, 3.8, 9.334], [4.275, 12.843, 3.551], [3.211, 3.365, 13.347]], "Sb": [[7.999, 0.165, 10.634], [5.156, 10.608, 14.641], [1.769, 9.374, 13.459], [5.209, 13.005, 13.008], [14.508, 12.212, 10.195], [14.467, 3.929, 1.04], [0.362, 7.127, 0.095], [7.071, 6.244, 5.715], [11.703, 11.837, 9.552], [14.601, 5.805, 12.294], [7.403, 11.806, 1.266], [3.903, 9.193, 6.074], [9.497, 6.027, 8.969], [6.488, 10.903, 10.821], [4.083, 11.832, 9.549], [14.003, 0.189, 11.752], [6.493, 6.949, 1.805], [8.97, 9.554, 3.73], [6.56, 8.409, 9.281], [5.257, 2.024, 4.261], [2.668, 5.335, 11.62], [9.547, 9.876, 0.873], [4.002, 7.751, 12.529], [10.525, 12.943, 3.882], [11.019, 1.025, 4.443], [13.763, 13.099, 6.519], [6.595, 14.253, 3.122], [5.836, 2.699, 13.016]], "Te": [[6.667, 9.404, 6.651], [0.475, 10.468, 6.979], [5.174, 0.787, 6.825], [10.778, 6.036, 11.511], [8.054, 13.263, 5.286], [12.441, 8.245, 0.187], [11.165, 14.442, 10.922], [10.91, 4.851, 0.62], [13.321, 3.123, 12.648], [11.183, 11.823, 6.38], [6.195, 9.782, 3.262], [14.134, 12.673, 3.662], [1.927, 3.095, 5.642], [3.575, 12.057, 5.932], [12.581, 12.561, 14.508], [8.038, 8.08, 14.048], [9.265, 2.515, 12.583], [13.804, 1.101, 1.128], [4.224, 5.735, 7.613], [0.706, 6.684, 6.277], [12.695, 8.481, 3.988], [8.966, 1.678, 8.474], [13.835, 8.028, 10.077], [13.495, 4.164, 3.745], [2.666, 12.223, 11.967], [2.095, 9.314, 2.904], [4.879, 0.272, 0.322], [12.76, 1.356, 7.337], [6.362, 5.101, 11.454], [7.873, 12.502, 9.002], [0.591, 3.774, 9.345], [2.799, 0.327, 3.463], [4.794, 6.178, 4.099], [9.174, 6.74, 3.788], [9.55, 1.216, 2.006], [3.439, 9.049, 9.02], [9.462, 8.769, 8.663], [2.618, 3.563, 1.218], [6.798, 4.117, 1.04], [11.548, 5.446, 7.058], [10.451, 10.38, 11.818], [8.291, 13.735, 13.889], [3.901, 7.068, 0.557], [1.91, 14.637, 8.451], [1.281, 12.569, 0.507], [7.818, 3.42, 5.398], [2.135, 1.143, 12.441], [5.226, 0.913, 10.712]]}}, "structure_relaxed_by_dft": {"cubic_cell_side_angstrom": 14.733, "positions_angstrom": {"Ge": [[14.416, 1.112, 9.274], [12.834, 7.659, 6.468], [13.025, 9.622, 8.002], [6.665, 2.864, 7.9], [11.505, 2.548, 0.038], [2.999, 2.392, 8.096], [11.426, 3.382, 10.986], [8.981, 5.246, 13.462], [14.683, 10.283, 4.178], [3.234, 11.578, 1.667], [1.806, 6.441, 8.888], [14.308, 4.07, 6.682], [2.048, 0.667, 0.498], [12.792, 10.234, 13.278], [13.687, 1.632, 3.757], [0.866, 0.742, 5.396], [14.607, 9.983, 11.605], [9.225, 3.96, 2.558], [10.524, 12.809, 12.953], [4.898, 3.916, 9.611], [4.281, 12.937, 3.517], [3.39, 3.376, 13.419]], "Sb": [[7.996, 0.1, 10.623], [5.082, 10.643, 14.621], [1.952, 9.425, 13.255], [5.169, 13.045, 12.996], [14.354, 12.127, 9.986], [14.662, 4.168, 1.09], [0.552, 7.18, 0.152], [7.065, 6.141, 5.781], [11.484, 11.668, 9.475], [14.711, 5.92, 12.402], [7.402, 11.889, 1.172], [4.159, 9.247, 5.594], [9.462, 6.025, 9.001], [6.561, 10.874, 10.824], [4.098, 11.741, 9.598], [13.968, 14.54, 11.62], [6.423, 6.821, 1.794], [8.635, 9.612, 3.747], [6.427, 8.385, 9.255], [5.222, 2.004, 4.368], [2.671, 5.202, 11.594], [9.436, 9.832, 0.944], [4.08, 7.637, 12.321], [10.466, 13.175, 3.996], [11.113, 1.223, 4.49], [13.886, 13.11, 6.502], [6.593, 14.38, 3.155], [6.029, 2.639, 13.078]], "Te": [[6.765, 9.399, 6.677], [0.598, 10.292, 6.74], [5.135, 0.835, 6.963], [10.902, 6.018, 11.474], [8.022, 13.467, 5.414], [12.636, 8.287, 0.232], [11.176, 14.391, 10.897], [11.043, 5.057, 0.81], [13.495, 3.274, 12.813], [11.356, 11.715, 6.268], [5.824, 9.722, 3.199], [14.156, 12.811, 3.612], [1.973, 3.202, 5.687], [3.678, 12.076, 5.872], [12.565, 12.547, 14.541], [8.041, 7.976, 14.097], [9.611, 2.406, 12.803], [13.806, 1.196, 1.168], [4.155, 5.708, 7.738], [0.572, 6.596, 6.411], [12.762, 8.465, 3.926], [8.948, 1.855, 8.67], [13.842, 8.069, 9.986], [13.606, 4.306, 3.762], [2.608, 12.288, 11.974], [2.004, 9.43, 2.728], [4.854, 0.236, 0.308], [12.467, 0.799, 7.536], [6.649, 5.02, 11.568], [7.819, 12.529, 8.924], [0.229, 3.698, 9.377], [2.778, 0.393, 3.508], [4.785, 6.04, 4.15], [9.041, 6.801, 3.788], [9.784, 1.307, 1.958], [3.402, 9.009, 9.068], [9.434, 8.768, 8.786], [2.694, 3.581, 1.314], [6.952, 4.063, 1.092], [11.359, 5.511, 6.938], [10.453, 10.318, 11.952], [8.284, 13.774, 13.951], [3.929, 6.925, 0.328], [1.857, 14.677, 8.444], [1.184, 12.711, 0.502], [7.839, 3.37, 5.505], [2.053, 1.321, 12.553], [5.28, 0.921, 10.738]]}}, "structure_as_vasp_had_left_it": {"cubic_cell_side_angstrom": 14.742, "positions_angstrom": {"Ge": [[14.471, 1.138, 9.308], [12.855, 7.721, 6.486], [13.028, 9.665, 8.066], [6.651, 2.831, 7.863], [11.407, 2.351, 0.021], [2.97, 2.462, 8.09], [11.329, 3.316, 11.058], [8.912, 5.214, 13.515], [0.001, 10.29, 4.189], [3.236, 11.529, 1.664], [1.84, 6.575, 8.871], [14.366, 4.133, 6.646], [2.002, 0.622, 0.565], [12.801, 10.25, 13.288], [13.613, 1.674, 3.87], [0.863, 0.812, 5.465], [14.641, 10.012, 11.629], [9.212, 3.941, 2.567], [10.551, 12.864, 12.972], [4.911, 3.94, 9.531], [4.27, 12.904, 3.506], [3.305, 3.325, 13.395]], "Sb": [[8.054, 0.11, 10.623], [5.123, 10.627, 14.63], [1.936, 9.357, 13.297], [5.197, 13.04, 13.013], [14.445, 12.214, 10.06], [14.538, 4.101, 1.103], [0.493, 7.129, 0.115], [7.091, 6.152, 5.762], [11.573, 11.815, 9.499], [14.644, 5.847, 12.374], [7.432, 11.886, 1.189], [4.195, 9.25, 5.676], [9.493, 6.011, 9.008], [6.61, 10.944, 10.796], [4.141, 11.824, 9.576], [14.073, 14.689, 11.719], [6.431, 6.855, 1.776], [8.662, 9.621, 3.712], [6.51, 8.416, 9.267], [5.195, 1.972, 4.364], [2.615, 5.178, 11.585], [9.467, 9.831, 0.902], [4.104, 7.592, 12.344], [10.505, 13.136, 3.933], [11.054, 1.156, 4.597], [13.86, 13.128, 6.51], [6.567, 14.355, 3.095], [5.969, 2.622, 13.027]], "Te": [[6.841, 9.417, 6.676], [0.573, 10.403, 6.791], [5.192, 0.764, 6.945], [10.9, 5.974, 11.49], [8.042, 13.411, 5.339], [12.598, 8.266, 0.195], [11.194, 14.494, 10.975], [11.067, 4.923, 0.778], [13.504, 3.178, 12.817], [11.338, 11.743, 6.268], [5.839, 9.729, 3.211], [14.242, 12.817, 3.61], [2.03, 3.26, 5.634], [3.71, 12.081, 5.893], [12.557, 12.542, 14.597], [8.02, 8.016, 14.066], [9.402, 2.416, 12.808], [13.77, 1.182, 1.29], [4.186, 5.772, 7.703], [0.601, 6.675, 6.397], [12.776, 8.517, 3.941], [8.96, 1.927, 8.681], [13.846, 8.085, 10.022], [13.447, 4.336, 3.831], [2.647, 12.237, 11.979], [2.041, 9.374, 2.75], [4.81, 0.237, 0.315], [12.465, 0.874, 7.644], [6.603, 5.03, 11.542], [7.856, 12.575, 8.861], [0.487, 3.68, 9.356], [2.76, 0.367, 3.551], [4.803, 6.042, 4.128], [9.056, 6.801, 3.746], [9.686, 1.27, 2.069], [3.474, 9.079, 8.993], [9.493, 8.77, 8.832], [2.605, 3.555, 1.269], [6.978, 4.1, 1.024], [11.403, 5.551, 6.929], [10.487, 10.399, 11.886], [8.282, 13.778, 13.965], [3.918, 6.901, 0.327], [1.88, 14.714, 8.381], [1.164, 12.642, 0.518], [7.854, 3.379, 5.493], [2.085, 1.153, 12.571], [5.322, 0.946, 10.661]]}}, "notes_on_the_results": {"why_null": "Values of youngs_modulus_gpa, bulk_modulus_gpa and shear_modulus_gpa that aren't known to be sound are left out."}, "run_times": ["melt and quench on a learned NEP in LAMMPS, and an anneal on PET-MAD-S 1.6, 6 runs (98 to 102 atoms): 733 to 1,101 s each on 4 vCPUs (Intel Xeon).", "r²SCAN+rVV10 relaxation in our DFT code, 6 runs (98 to 102 atoms): 64 to 109 s each on 8 vCPUs (AMD EPYC).", "r²SCAN optical spectrum and HSE06 levels in our DFT code, 6 runs (98 to 102 atoms): 116 to 382 s each on 16 vCPUs (AMD EPYC, Intel Xeon)."]}